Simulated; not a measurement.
{"formula": "Na2TlPmI6", "space_group": "R3", "property": "electric field gradients and quadrupole couplings", "method": {"name": "r²SCAN+rVV10", "program": "our DFT code", "known_error": "In our tests on 74 crystals, 83 quadrupole couplings of various elements lay typically 10% from the measured ones, and within 25% four times in five, though small ones can be far off."}, "notes": ["The gradients are for atoms at rest. Vzz is the tensor's principal value of largest size. A coupling is the size of eQVzz/h, for the isotope's tabulated quadrupole moment Q (Stone, IAEA, INDC(NDS)-0833, 2021). A site's number counts its element's sites in the structure's order.", "Spin–orbit coupling is left out, which can move the gradients at and beside Tl and I. In our tests it moved some heavy elements' by next to nothing, and Bi's in Bi₂Se₃ by over half.", "We haven't compared a gradient at Tl with measurement, so the known error doesn't cover it.", "Any hyperfine field from the 4f moments of Pm is left out.", "The remaining notes are on the crystal's structure and ground state.", "Pm is calculated as trivalent, with its 4f electrons held in the core, so their moment and levels are left out. Its PAW file is pslibrary's, regenerated with an added f projector that was set by agreement with VASP.", "The gap in r²SCAN+rVV10 is usually too narrow, but the 4f levels that are left out, above all Pr's and Tb's, can really lie inside a wide gap, and make the real one narrower still.", "With spin–orbit coupling a gap in r²SCAN+rVV10 is usually too narrow, so it needn't be nearer the real one than the gap without.", "The ground state's values with spin–orbit coupling are our DFT code's without it, plus the changes that VASP finds in r²SCAN, since our DFT code can't add it with our PAW files that hold 4f electrons in the core."], "caution": "The crystal's structure or ground state is in some doubt; see the notes after the results.", "values": {"sites": {"Na1": {"Vzz_1e21_V_per_m2": 0.027, "asymmetry": 0.0, "isotope": "23Na", "quadrupole_coupling_size_MHz": 0.067, "highest_NQR_line_MHz": 0.034}, "Na2": {"Vzz_1e21_V_per_m2": -0.033, "asymmetry": 0.0, "isotope": "23Na", "quadrupole_coupling_size_MHz": 0.082, "highest_NQR_line_MHz": 0.041}, "Tl": {"Vzz_1e21_V_per_m2": 3.0, "asymmetry": 0.0}, "Pm": {"Vzz_1e21_V_per_m2": null}, "I1": {"Vzz_1e21_V_per_m2": 13.1, "asymmetry": 0.76, "Vzz_axis": "towards a neighbouring Pm", "isotope": "127I", "quadrupole_coupling_size_MHz": 217, "highest_NQR_line_MHz": 59.8}, "I2": {"Vzz_1e21_V_per_m2": 11.2, "asymmetry": 0.7, "Vzz_axis": "at 18° to its shortest bond (to Pm)", "isotope": "127I", "quadrupole_coupling_size_MHz": 187, "highest_NQR_line_MHz": 51.9}}}, "structure": {"cell": {"a": 8.006, "c": 22.09}, "sites": [["Na", "3a", 0, 0, 0], ["Na", "3a", 0, 0, 0.4874], ["Tl", "3a", 0, 0, 0.1868], ["Pm", "3a", 0, 0, 0.6736], ["I", "9b", 0.0028, 0.3408, 0.4144], ["I", "9b", 0.0113, 0.6242, 0.2518]], "relaxed_in": "r²SCAN+rVV10", "starting_structure": "a calculated one from the Alexandria database"}, "ground_state": {"method": "r²SCAN+rVV10", "program": "our DFT code", "energy_above_hull_meV_per_atom": 38, "magnetic_order_without_4f_moments": "none"}, "notes_on_the_results": {"notes": ["In 10²¹ V/m², Vzz comes out as −0.3 (asymmetry 0.00) at Pm. That isn't given as a value, since the 4f electrons are frozen as a round shell, which leaves out their own gradient.", "By Löwdin's projections, I1's p orbital along the axis of Vzz holds 1.74 electrons, and the two across it 1.87 each on average; I2's p orbital along the axis of Vzz holds 1.72 electrons, and the two across it 1.86 each on average. These counts move charge from anions to cations, so they compare only between sites with like neighbours, and to about 0.03 electron. In our tests an imbalance of under 0.2 electron followed the gradient poorly.", "The remaining notes are on the crystal's structure and ground state.", "The ground state's band edges weren't searched for again with spin–orbit coupling, so its gap with that may be too wide."]}, "run_times": {"this_property": ["Our DFT code, r²SCAN+rVV10 single point with electric field gradients (10 atoms, 100 k-points): 19 s on 4 vCPUs (AMD EPYC).", "Our DFT code, r²SCAN+rVV10 single point (10 atoms, 100 k-points): 24 s on 4 vCPUs (AMD EPYC).", "Together these used 2.9 vCPU-minutes."]}}